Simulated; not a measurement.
{"formula": "La2Pt4Al3", "space_group": "Cmce", "property": "plasma frequency and Fermi velocity", "method": {"name": "r²SCAN", "program": "The DFT code and BoltzTraP2 26.3.1", "known_error": "In our tests on 28 metals, its plasma frequencies missed the measured ones by 13% in the median and were mostly too high, most of all in the magnets Fe and FeSn, at 1.7 and 2.6 times the measured."}, "notes": ["BoltzTraP2 interpolated the bands from 707 irreducible k-points. The sums over the Fermi surface are at 300 K, without spin–orbit coupling. The plasma frequency is Drude's, unscreened. All electrons are taken to have one mean free path λ, which isn't calculated. Correlations that make electrons heavier are left out."], "values": {"plasma_frequency_eV": 2.69, "rms_fermi_velocity_1e5_m_per_s": 3.39, "resistivity_times_mean_free_path_1e-16_ohm_m2": 25.1, "lowest_plasma_frequency_eV": 2.39, "highest_plasma_frequency_eV": 3.13, "resistivity_times_mean_free_path_along_best_axis_1e-16_ohm_m2": 17.9, "resistivity_times_mean_free_path_along_worst_axis_1e-16_ohm_m2": 32.7}, "structure": {"cell": {"a": 5.753, "b": 15.894, "c": 7.511}, "sites": [["La", "8f", 0, 0.1067, 0.409], ["Pt", "8e", 0.25, 0.4359, 0.25], ["Pt", "8f", 0, 0.1838, 0.0244], ["Al", "4a", 0, 0, 0], ["Al", "8e", 0.25, 0.2722, 0.25]], "relaxed_in": "r²SCAN", "starting_structure": "a calculated one from the Alexandria database"}, "ground_state": {"method": "r²SCAN", "program": "dft", "energy_above_hull_meV_per_atom": 56, "magnetic_order": "none"}, "notes_on_the_results": {"notes": ["The plasma frequency is 3.13 eV along c, 2.49 along a and 2.39 along b, with a root mean square of 2.69. On their own k-mesh, these sums have 0.46 states per eV and atom at the Fermi level.", "The resistivity times λ is 17.9 × 10⁻¹⁶ Ω m² along c, 30.1 along a and 32.7 along b, with a harmonic mean of 25.1."]}, "run_times": {"this_property": ["r²SCAN single point with band energies, 7 runs (18 atoms, 144 k-points): from 18 s (bands at 50 k-points) to 67 s (bands at 707 k-points) on 16 vCPUs, summing to 4.1 min.", "BoltzTraP2, band interpolation and Boltzmann transport, 4 runs (18 atoms, 7 bands): from 4 s (50 irreducible k-points) to 6 s (707 irreducible k-points) on 4 vCPUs (AMD EPYC), summing to 18 s.", "Together these used 67 vCPU-minutes."]}}